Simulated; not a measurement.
{"formula": "BaRh", "space_group": "P6_3/mmc", "property": "relaxed structure and formation energy", "method": {"name": "r²SCAN+rVV10", "program": "dft", "known_error": "On layered crystals in our tests, it missed measured formation enthalpies by 0.08 eV per atom and volumes by 1.9% on average. Its competing phases and elements may have used any of our builds. Put on one zero, their energies agreed within 0.13 meV per atom in nine of ten, but about one magnetic run in fifty ended in another state."}, "notes": ["A learned potential took the relaxation's first steps, and DFT finished it. No distortion of lower symmetry was looked for, except any that an order of spins or orbitals brings, so the crystal may be unstable against one.", "The hull is built from a list of measured and predicted phases of these elements, in the same method. Most of those were relaxed by a learned potential and then loosely by DFT, which in a few left the potential's cell as it was.", "In our tests the cohesive energies of 22 transition metals missed by 0.4 eV per atom on average, and a compound carries its elements' errors in proportion.", "The states at the Fermi level are averaged over about 0.1 eV.", "A label such as Rh1 counts that element's sites, in the structure's order.", "The formation energy is relative to bcc Ba and fcc Rh.", "The calculation leaves out spin–orbit coupling, which is strong on Rh, and can change or remove the moments, and with them the order and any gap.", "r²SCAN+rVV10 can give a metal moments that are too large, or that the real one lacks, and can choose the wrong order."], "structure": {"cell": {"a": 4.386, "c": 16.928}, "sites": [["Ba", "4f", "1/3", "2/3", 0.6274], ["Rh", "2b", 0, 0, 0.25], ["Rh", "2c", "1/3", "2/3", 0.25]], "relaxed_in": "r²SCAN+rVV10", "before_relaxation": {"source": "a calculated one from the Open Quantum Materials Database", "space_group": "P6_3/mmc", "cell": {"a": 4.462, "c": 16.769}, "sites": [["Ba", "4f", "1/3", "2/3", 0.6285], ["Rh", "2b", 0, 0, 0.25], ["Rh", "2c", "1/3", "2/3", 0.25]]}}, "values": {"formation_energy_eV_per_atom": -0.177, "energy_above_hull_meV_per_atom": 11, "cohesive_energy_eV_per_atom": 4.2, "band_gap_eV": 0.0, "states_at_fermi_level_per_eV_per_atom": 1.1, "unenhanced_sommerfeld_coefficient_mJ_per_K2_per_mol_of_atoms": 2.58, "density_g_per_cm3": 5.66, "volume_Å3_per_atom": 35.25, "magnetic_order": "ferromagnetic", "kind_of_order_is_decided_in_this_method": true, "net_moment_μB_per_formula_unit": 0.73, "dimensions_of_bonding": 2, "is_polar": false, "nearest_neighbours_Å": {"Rh–Rh": 2.53, "Ba–Rh": 3.27}, "neighbours": {"Ba": "6 Rh at 3.27 Å", "Rh1": "3 Rh at 2.53 Å and 6 Ba at 3.27 Å", "Rh2": "3 Rh at 2.53 Å and 6 Ba at 3.27 Å"}, "lowest_mixture_of_other_formulas": [{"formula": "Ba2Rh3", "space_group": "Cmce", "share_of_atoms": 0.714, "formation_energy_eV_per_atom": -0.186, "structure_is_from": "OQMD"}, {"formula": "Ba3Rh", "space_group": "C2/m", "share_of_atoms": 0.286, "formation_energy_eV_per_atom": -0.191, "structure_is_by_analogy": true}], "energy_above_that_mixture_meV_per_atom": 11}, "notes_on_the_results": {"notes": ["The strongest bonds, judged by their lengths, form layers, and the shortest contact between those is Ba–Ba at 5.00 Å.", "Another structure of this formula, one from Alexandria in space group R-3m, lies 1 meV per atom below the crystal, which counts as a tie, and has nearly the same volume."]}, "run_times": {"relaxation_and_ground_state": ["The learned potential PET-MAD, first guess at the structure, which DFT may not use (8 atoms): 10 s on 4 vCPUs (AMD EPYC).", "r²SCAN+rVV10 single point, 5 runs (8 atoms): from 11 s (192 k-points, light settings) to 32 s (192 k-points, spin-polarised, light settings) on 4 vCPUs (Intel Xeon), summing to 1.7 min.", "r²SCAN+rVV10 single point, 8 runs (16 atoms, spin-polarised, light settings): from 16 s (128 k-points) to 74 s (96 k-points) on 16 vCPUs (Intel Xeon), summing to 4.5 min.", "r²SCAN+rVV10 relaxation, 4 runs (spin-polarised): from 22 s (8 atoms, 243 k-points, 6 steps) to 45 s (8 atoms, 484 k-points, 5 steps) on 16 vCPUs (Intel Xeon), summing to 2.2 min.", "r²SCAN+rVV10 single point, 2 runs (8 atoms, 192 k-points, spin-polarised, light settings): 1.7 to 3.4 min each on 4 vCPUs (Intel Xeon).", "r²SCAN+rVV10 single point with band energies (8 atoms, 484 k-points, bands at 90 k-points, spin-polarised): 23 s on 16 vCPUs (Intel Xeon).", "Together these used 2.4 vCPU-hours."]}}